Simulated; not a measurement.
{"formula": "Hf2V4Si3C3", "space_group": "C2/c", "property": "orbital make-up of the electronic states", "method": {"name": "r²SCAN, with Löwdin's projections of the states", "program": "our DFT code", "known_error": "In our tests on 61 crystals, our DFT code and VASP agreed within 0.05 eV on a centre and 1 point on a share nine times in ten, but another choice of orbitals often changes a share by 10 to 60% of itself, and typically moves a centre by 0.1 eV, or by 0.3 for an early metal's d and 0.7 for a metal's p."}, "notes": ["Our DFT code projects the states on free atoms' orbitals, made orthogonal by Löwdin's method, and our own script averages over energy, so counts and shares are approximate.", "A shell's centre is the mean energy of the middle 80% of its filled states, over all its element's atoms, and its marks are the means around their 10% and 90% points. Its count includes its share of the bonds, so a formally empty shell has one too.", "Energies are from the Fermi level, and states are counted down to −17 eV. A shell may have gaps between its marks, so its centre is a mean and needn't be a level. Weight in a distant band can pull a mark far out, and the centre too.", "Densities of states are of both spins, and are converged to about 5%, except beside narrow peaks and in dips. Those at the Fermi level are averaged over about 0.1 eV, so beside a steep edge they take in its tail.", "The rest of the states lies in shells that aren't named, such as most elements' outer s, or in no orbital, as between the atoms. Most metals' empty p shells aren't projected on, so their neighbours' counts and shares take in part of that weight.", "These states are calculated without spin–orbit coupling, which would split Hf 5d."], "caution": "The crystal's structure or ground state is in some doubt; see the notes after the results.", "structure": {"cell": {"a": 8.975, "b": 5.181, "c": 12.979, "beta": 103.72}, "sites": [["Hf", "8f", 0.0417, 0.0809, 0.885], ["V", "8f", 0.1117, 0.4108, 0.083], ["V", "8f", 0.2243, 0.4203, 0.4169], ["Si", "4e", 0, 0.4517, 0.25], ["Si", "8f", 0.2306, 0.1446, 0.2506], ["C", "4c", 0.25, 0.25, 0], ["C", "8f", 0.0848, 0.2538, 0.4999]], "relaxed_in": "r²SCAN", "starting_structure": "a calculated one from the Open Quantum Materials Database"}, "values": {"filled_shells": {"Hf 5d": {"electrons_per_atom": 3.1, "centre_eV": null, "lower_mark_eV": null, "upper_mark_eV": -0.7}, "V 3d": {"electrons_per_atom": 3.9, "centre_eV": -2.77, "lower_mark_eV": -6.7, "upper_mark_eV": -0.4}, "Si 3p": {"electrons_per_atom": 2.9, "centre_eV": null, "lower_mark_eV": null, "upper_mark_eV": -1.9}, "C 2p": {"electrons_per_atom": 3.3, "centre_eV": -4.37, "lower_mark_eV": -6.0, "upper_mark_eV": -2.9}}, "states_at_the_fermi_level_per_eV_per_atom": 0.56, "mean_states_per_eV_per_atom_in_ranges_from_the_fermi_level": {"−1.5 to 0 eV": 0.47, "−0.3 to 0 eV": 0.59, "0 to 0.3 eV": 0.59, "0 to 1.5 eV": 0.55}, "shares_at_the_fermi_level_percent": {"V 3d": 70, "Hf 5d": 13, "Si 3p": 6, "C 2p": 4, "the rest": 8}, "states_at_the_fermi_level_per_eV_per_atom_of_its_element": {"Hf 5d": 0.42, "V 3d": 1.18, "Si 3p": 0.13, "C 2p": 0.081}}, "ground_state": {"method": "r²SCAN", "program": "our DFT code", "energy_above_hull_meV_per_atom": 82, "magnetic_order": "antiferromagnetic", "kind_of_order_is_decided_in_this_method": false}, "notes_on_the_results": {"notes": ["Part of Hf 5d lies far down, among the s bands, which pull its lower mark down to −9.5 eV, and can pull its centre too, which comes out at −3.54 eV, so neither is given as a value.", "Part of Si 3p lies far down, among the s bands, which pull its lower mark down to −9.2 eV, and can pull its centre too, which comes out at −4.49 eV, so neither is given as a value.", "Within 1.5 eV of the Fermi level the density of states, per eV and atom and averaged over about 0.1 eV, is highest (0.67) at the upper end of that range. Within 1.5 eV of the Fermi level it is lowest (0.35) at the lower end of that range.", "The remaining notes are on the crystal's structure and ground state.", "The magnetic order is undecided, since the lowest states are too close to rank with confidence. DFT often gives a metal weak moments that the real one lacks, so this one's may not be real."]}, "run_times": {"this_property": ["Our DFT code, r²SCAN single point with density of states (24 atoms, 8×8×8 k-mesh, 15×15×15 k-mesh for the density of states, spin-polarised): 34 min on 16 vCPUs (Intel Xeon)."]}}